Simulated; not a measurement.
{"formula": "LaAgSeS", "space_group": "R-3m", "property": "large polarons", "method": {"name": "r²SCAN+rVV10, by Fröhlich's model and Feynman's solution of it, from the band masses, the Born charges and the vibrations at Γ, with the response to a field in r²SCAN", "program": "dft", "known_error": "In our tests on six simple semiconductors and halides, the electrons' coupling lay within 20% of the value that follows from measurements in five (listed by Devreese, arXiv:cond-mat/0004497) and was half of it in CuCl (whose measured phonon we took from memory), and holes, edges of d or f bands and compounds of Pb, Bi or Po weren't tested."}, "notes": ["Spin–orbit coupling is left out. Where an edge is made of the levels of Se, other than s levels, it can change that carrier's mass severalfold, and the other values change with the mass.", "Masses are in electron masses, at the polar phonons' energy from each band edge, and α is the Fröhlich coupling. The model leaves out short-range forces, which can trap a carrier whatever its α.", "Here k is in the reciprocal vectors of the cell that is given.", "The remaining notes are on the crystal's structure and ground state.", "r²SCAN+rVV10 puts Cu's and Ag's filled d levels too high, so such a compound's gap is typically 0.6 to 1.1 eV too narrow, and can close."], "structure": {"cell": {"a": 4.573, "c": 33.375}, "sites": [["Ag", "6c", 0, 0, 0.1937], ["La", "6c", 0, 0, 0.3908], ["Se", "6c", 0, 0, 0.1124], ["S", "6c", 0, 0, 0.3025]], "relaxed_in": "r²SCAN+rVV10", "starting_structure": "a calculated one from the Alexandria database"}, "values": {"electron_frohlich_coupling": 1.3, "electron_polaron_binding_meV": 34, "electron_polaron_mass_m_e": 0.65, "hole_frohlich_coupling": 1.95, "hole_polaron_binding_meV": 52, "hole_polaron_mass_m_e": 1.9, "mean_longitudinal_polar_phonon_meV": 26}, "ground_state": {"method": "r²SCAN+rVV10", "program": "dft", "energy_above_hull_meV_per_atom": 41, "magnetic_order": "none"}, "notes_on_the_results": {"notes": ["ε∞ is 7.27 and ε₀ is 17.1, and 1/ε∞ − 1/ε₀, as a mean over directions, is 0.0789. The longitudinal polar modes that screen most lie between 15 and 37 meV.", "Electrons, at Γ: the conductivity mass is 0.51, and α uses ⟨√m⟩² = 0.50. Summed over the polar modes, α is 1.30, and with a mean phonon of 26 meV the length √(ħ/2mω) is 17.2 Å. The polaron is bound by 34.2 meV, and its mass is 0.65.", "Holes, at a point near k = (0.1, 0, 0.83): the conductivity mass is 1.2, and α uses ⟨√m⟩² = 1.1. Summed over the polar modes, α is 1.95, and with a mean phonon of 26 meV the length √(ħ/2mω) is 11.5 Å. The polaron is bound by 51.7 meV, and its mass is 1.9. With the band's anisotropy, the coupling adds to the polaron's mass, to first order, as α = 2.16 would in a round band. By direction and band, the masses run from about 0.59 to 1.8 or more, so one mass stands for them only roughly.", "Each band within 0.12 eV of an edge is calculated out to 0.4 Å⁻¹ from it, and interpolated smoothly between the calculated directions. The conductivity mass is from the carriers' mean squared speed in those bands, by Boltzmann's weights. Their kT is set to two fifths of the phonons' energy, so that a parabolic band's current would be carried at that energy.", "For the coupling and the range of masses, a band is taken as a parabola in each direction, which understates α and the polaron's mass where it flattens further out. Where it doesn't reach the phonons' energy, the parabola is fitted where it comes nearest to that, and is rough. In the coupling, a split-off band counts by its Boltzmann factor at 300 K, or is left out if it's over 0.04 eV away and flat in some direction. A polaron's mass is the conductivity mass times the factor that Feynman's whole solution gives for the ellipsoid that best fits its band."]}, "run_times": {"this_property": ["r²SCAN+rVV10 finite-difference Γ-point phonons with their ground state (8 atoms, 100 k-points): 42 s on 16 vCPUs (Intel Xeon).", "r²SCAN DFPT permittivity and Born charges with their ground state (8 atoms, 100 k-points, further k-points of its own for the field's response): 25 s on 16 vCPUs (Intel Xeon).", "r²SCAN+rVV10 single point with band energies, 2 runs (8 atoms, 50 k-points): 5 s (bands at 1 k-point) and 12 s (bands at 56 k-points) on 4 vCPUs (Intel Xeon).", "r²SCAN+rVV10 single point with band energies (8 atoms, 50 k-points, bands at 197 k-points): 10 s on 16 vCPUs (Intel Xeon).", "Together these used 22 vCPU-minutes."]}}